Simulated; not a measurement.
{"formula": "YRh2Ge", "space_group": "I4/mmm", "property": "relaxed structure and formation energy", "method": {"name": "r²SCAN", "program": "dft", "known_error": "On alloys and other crystals with few anions or none in our tests, it missed measured formation enthalpies by 0.05 eV per atom and volumes by 1.5% on average. Its competing phases and elements may have used any of our builds. Put on one zero, their energies agreed within 0.13 meV per atom in nine of ten, but about one magnetic run in fifty ended in another state."}, "notes": ["A learned potential took the relaxation's first steps, and DFT finished it. No distortion of lower symmetry was looked for, except any that an order of spins or orbitals brings, so the crystal may be unstable against one.", "The hull is built from a list of measured and predicted phases of these elements, in the same method. Most of those were relaxed by a learned potential and then loosely by DFT, which in a few left the potential's cell as it was.", "In our tests the cohesive energies of 22 transition metals missed by 0.4 eV per atom on average, and a compound carries its elements' errors in proportion.", "The states at the Fermi level are averaged over about 0.1 eV.", "The formation energy is relative to hcp Y (ferromagnetic in r²SCAN, unlike the real metal; the moments lower that metal by about 40 meV per Y atom), fcc Rh and diamond Ge."], "caution": "Some of these results are doubtful; see the notes after them.", "structure": {"cell": {"a": 4.323, "c": 7.075}, "sites": [["Y", "2a", 0, 0, 0], ["Rh", "4d", 0, 0.5, 0.25], ["Ge", "2b", 0, 0, 0.5]], "relaxed_in": "r²SCAN", "before_relaxation": {"source": "a guess, made by putting other elements into a known structure and scaling its cell", "space_group": "Fm-3m", "cell": {"a": 6.416}, "sites": [["Y", "4a", 0, 0, 0], ["Rh", "8c", 0.25, 0.25, 0.25], ["Ge", "4b", 0.5, 0.5, 0.5]]}}, "values": {"formation_energy_eV_per_atom": -0.729, "energy_above_hull_meV_per_atom": 197, "cohesive_energy_eV_per_atom": 5.45, "band_gap_eV": 0.0, "states_at_fermi_level_per_eV_per_atom": 0.27, "unenhanced_sommerfeld_coefficient_mJ_per_K2_per_mol_of_atoms": 0.63, "density_g_per_cm3": 9.23, "volume_Å3_per_atom": 16.53, "magnetic_order": "none", "kind_of_order_is_decided_in_this_method": false, "list_of_orders": [{"order": "parallel spins (0.4 μB on Rh)", "energy_meV_per_magnetic_atom": 0}, {"order": "spins opposed in 1/6 of the Rh–Rh pairs at 3.21 Å (0.2 μB on Rh)", "energy_meV_per_magnetic_atom": 12.7}, {"order": "spins opposed in 1/3 of the Rh–Rh pairs at 3.21 Å (0.2 μB on Rh)", "energy_meV_per_magnetic_atom": 14.9}, {"order": "no moments", "energy_meV_per_magnetic_atom": 16.5}], "dimensions_of_bonding": 3, "is_polar": false, "nearest_neighbours_Å": {"Rh–Ge": 2.79, "Y–Rh": 2.79}, "neighbours": {"Y": "8 Rh at 2.79 Å and 4 Ge at 3.06 Å [cuboctahedron; 2 more Ge at 3.54 Å]", "Rh": "4 Y at 2.79 Å, 4 Ge at 2.79 Å and 4 Rh at 3.06 Å [cuboctahedron]", "Ge": "8 Rh at 2.79 Å and 4 Y at 3.06 Å [cuboctahedron; 2 more Y at 3.54 Å]"}, "lowest_mixture_of_other_formulas": [{"formula": "Y4Rh7Ge6", "space_group": "Im-3m", "share_of_atoms": 0.425, "formation_energy_eV_per_atom": -1.001, "structure_is_by_analogy": true}, {"formula": "Y3Rh7Ge4", "space_group": "C2/m", "share_of_atoms": 0.35, "formation_energy_eV_per_atom": -0.919, "structure_is_from": "Alexandria"}, {"formula": "YRh2", "space_group": "Fd-3m", "share_of_atoms": 0.225, "formation_energy_eV_per_atom": -0.774, "structure_is_from": "the Materials Project"}], "energy_above_that_mixture_meV_per_atom": 192}, "notes_on_the_results": {"notes": ["The crystal's relaxation began in space group Fm-3m with 4 atoms in the primitive cell, and didn't keep that symmetry.", "The crystal lies 197 meV per atom above another structure of this formula, one from the Materials Project in space group P6_3/mmc. That structure has a formation energy of −0.926 eV per atom and 17.1 Å³ per atom, and is listed with 24 atoms in its primitive cell. On its own mesh of k-points, that structure's gap is zero in r²SCAN.", "A rougher run with a net moment of 1 μB held in the primitive cell lay 6.3 meV per atom lower, so a state with moments probably lies lower. In the run that had moments, the largest on an atom was 0.46 μB.", "This is the lowest state found from eight collinear starts. The list's distances and energies, per Rh, are from rougher runs with fewer k-points, on the structure relaxed from parallel spins. With the two compared states relaxed and with the full k-points, this state lies 59 meV per Rh below parallel spins."]}, "run_times": {"relaxation_and_ground_state": ["The learned potential PET-MAD, first guess at the structure, which DFT may not use (4 atoms): 13 s on 4 vCPUs (Intel Xeon).", "r²SCAN single point, 7 runs: from 3 s (4 atoms, 5×5×5 k-mesh, spin-polarised) to 26 s (16 atoms, 128 k-points, spin-polarised, light settings) on 4 vCPUs (AMD EPYC), summing to 77 s.", "r²SCAN single point (8 atoms, 1,728 k-points, spin-polarised): 26 s on 16 vCPUs (AMD EPYC).", "r²SCAN relaxation (4 atoms, 8×8×8 k-mesh, spin-polarised, 4 steps): 7 s on 4 vCPUs (AMD EPYC).", "r²SCAN relaxation, 4 runs (spin-polarised): from 7 s (4 atoms, 3,456 k-points, 4 steps) to 2.5 min (8 atoms, 1,728 k-points, 8 steps) on 16 vCPUs, summing to 3.8 min.", "r²SCAN single point, 4 runs (spin-polarised, light settings): from 14 s (4 atoms, 8×8×8 k-mesh) to 53 s (8 atoms, 256 k-points) on 4 vCPUs (AMD EPYC), summing to 1.8 min.", "r²SCAN single point with band energies (4 atoms, 9×9×9 k-mesh, bands at 307 k-points): 10 s on 4 vCPUs (AMD EPYC).", "Together these used 81 vCPU-minutes."]}}